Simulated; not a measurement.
{"formula": "Ti2Co3In", "space_group": "P4/mmm", "property": "electric field gradients and quadrupole couplings", "method": {"name": "r²SCAN", "program": "dft", "known_error": "In our tests on 74 crystals, none a known magnet or with a U, 83 quadrupole couplings lay typically 10% from the measured ones, but small ones can be far off, and in four salts with nearly degenerate d orbitals Fe's Mössbauer splittings were mostly 1.6 to 3 times too large."}, "notes": ["The gradients are for atoms at rest. Vzz is the tensor's principal value of largest size. A coupling is the size of eQVzz/h, for the isotope's tabulated quadrupole moment Q (Stone, IAEA, INDC(NDS)-0833, 2021). A site's number counts its element's sites in the structure's order.", "Spin–orbit coupling is left out, which can move the gradients at and beside In. In our tests it moved some heavy elements' by next to nothing, and Bi's in Bi₂Se₃ by over half.", "The gradients are those of the magnetic state, whose order, uneven filling of the orbitals or slight distortion can give a site a gradient or an asymmetry that the structure's symmetry forbids. Where it makes a site's atoms differ, the largest is given. An NQR line leaves out the hyperfine field of that order, which would split it.", "The remaining notes are on the crystal's structure and ground state.", "r²SCAN puts the magnetic metals Cr, Fe and Co too low in energy beside many of their compounds, so one that has been made can seem unstable, most of all where that element is among its competing phases.", "r²SCAN can give a metal moments that are too large, or that the real one lacks, and can choose the wrong order."], "caution": "Some of these results are doubtful; see the notes after them.", "structure": {"cell": {"a": 3.037, "c": 9.075}, "sites": [["Ti", "2g", 0, 0, 0.1637], ["Co", "1c", 0.5, 0.5, 0], ["Co", "2h", 0.5, 0.5, 0.3062], ["In", "1b", 0, 0, 0.5]], "relaxed_in": "r²SCAN", "starting_structure": "a calculated one from the Alexandria database"}, "values": {"sites": {"Ti": {"Vzz_1e21_V_per_m2": 1.79, "asymmetry": 0.0, "isotope": "49Ti", "quadrupole_coupling_size_MHz": 10.7, "highest_NQR_line_MHz": 2.29}, "Co1": {"Vzz_1e21_V_per_m2": -1.85, "asymmetry": 0.0, "isotope": "59Co", "quadrupole_coupling_size_MHz": 18.8, "highest_NQR_line_MHz": 4.03}, "Co2": {"Vzz_1e21_V_per_m2": -2.53, "asymmetry": 0.0, "isotope": "59Co", "quadrupole_coupling_size_MHz": 25.7, "highest_NQR_line_MHz": 5.5}, "In": {"Vzz_1e21_V_per_m2": -10.2, "asymmetry": 0.0, "Vzz_axis": "along c (towards a neighbouring Ti)", "isotope": "115In", "quadrupole_coupling_size_MHz": 190, "highest_NQR_line_MHz": 31.6}}}, "ground_state": {"method": "r²SCAN", "program": "dft", "energy_above_hull_meV_per_atom": 35, "magnetic_order": "ferrimagnetic", "kind_of_order_is_decided_in_this_method": false}, "notes_on_the_results": {"notes": ["By Löwdin's projections, In's p orbital along the axis of Vzz holds 1.04 electrons, and the two across it 0.80 each on average. These counts move charge from anions to cations, so they compare only between sites with like neighbours, and to about 0.03 electron. In our tests such counts followed large changes of a gradient, but not always those of about 10%.", "At Ti, Co1 and Co2, a coarser mesh of k-points may change the gradient by up to a quarter, or by 0.04 × 10²¹ V/m² where it is small.", "The remaining notes are on the crystal's structure and ground state.", "Another structure of this formula, one built by analogy with a form of Ti₂Co₃Ga, in space group P-3m1, lies 23 meV per atom below the crystal.", "The magnetic order is undecided, since the lowest states are too close to rank with confidence."]}, "run_times": {"this_property": ["r²SCAN single point with electric field gradients, 2 runs (6 atoms, spin-polarised): 30 s (2,250 k-points) and 61 s (4,704 k-points) on 16 vCPUs (AMD EPYC).", "r²SCAN single point (6 atoms, 1,024 k-points, spin-polarised): 67 s on 4 vCPUs (Intel Xeon).", "Together these used 29 vCPU-minutes."]}}